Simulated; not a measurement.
{"formula": "La6SbAs5", "space_group": "C2/m", "property": "band gap", "method": {"name": "HSE06, without phonons or spin–orbit coupling, but for the values that name the coupling", "program": "dft", "known_error": "In our tests HSE06 closed several narrow gaps, of up to 0.3 eV, and an optical one of 0.75 eV. A zero can also be false where the real crystal has a lower symmetry."}, "caution": "The crystal's structure or ground state is in some doubt; see the notes after the results.", "values": {"band_gap_eV": 0.0, "band_gap_with_spin_orbit_eV": 0.0}, "structure": {"cell": {"a": 7.641, "b": 13.228, "c": 7.636, "beta": 109.47}, "sites": [["La", "4i", 0.2574, 0, 0.745], ["La", "8j", 0.2439, 0.3287, 0.7457], ["Sb", "2a", 0, 0, 0], ["As", "2d", 0, 0.5, 0.5], ["As", "4g", 0, 0.3332, 0], ["As", "4h", 0, 0.1648, 0.5]], "relaxed_in": "r²SCAN+rVV10", "starting_structure": "a calculated one from the Alexandria database"}, "ground_state": {"method": "r²SCAN+rVV10", "program": "dft", "energy_above_hull_meV_per_atom": 14, "band_gap_eV": 0.0, "band_gap_with_spin_orbit_eV": 0.0, "magnetic_order": "none"}, "notes_on_the_results": {"notes": ["The valence and conduction bands overlap, by at least 0.11 eV.", "When HSE06 is made self-consistent with spin–orbit coupling, any gap is still under 0.05 eV.", "The remaining notes are on the crystal's structure and ground state.", "The ground state's bands, in r²SCAN+rVV10, touch or overlap only slightly, and that functional can close a real gap."]}, "run_times": {"this_property": ["HSE06 single point (12 atoms, 36 k-points): 47 s on 16 vCPUs (Intel Xeon).", "HSE06+SOC single point (12 atoms, 36 k-points): 7.5 min on 16 vCPUs (Intel Xeon).", "Together these used 2.2 vCPU-hours."]}}